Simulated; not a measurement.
{"formula": "CaAgP", "space_group": "P-62m", "property": "point defect", "of": {"defect": "Ag on Ca's site"}, "method": {"name": "r²SCAN supercell at one k-point, searched from several starting structures in PBEsol, corrected for its size, and set against HSE06's band edges", "program": "VASP 6.6.1, with our DFT code for the band edges and the permittivity, and pydefect 0.10.1 for the correction", "known_error": "This sort of defect wasn't checked systematically, but donors' levels deeper than 0.1 eV were 0.4 eV from measured ones on average, and anion vacancies' 0.6 eV; formation energies were 0.5 eV off for Schottky and Frenkel pairs, nearly all in halides, and a like calculation of neutral oxygen vacancies was 0.8 eV off; those tests had no host whose gap r²SCAN closes."}, "notes": ["Charges from +1 to −3 were calculated, in a supercell of 54 atoms whose images lie 10.9 Å apart. There, at one mean-value k-point, away from Γ, VASP relaxed 17 defect structures with PBEsol, and then, with r²SCAN, the best at each charge that the defect held. A relaxation stops, often at its first step in the second functional, once it is predicted to gain under 4 meV more in the first or 8 meV in the second, and that gain is counted. One that runs out of steps may have up to 50 meV left. The size correction (after Kumagai and Oba) uses a static permittivity of 18 to 25 by axis, from our DFT code's perturbation theory with r²SCAN. That functional gives this crystal next to no gap, so the permittivity is a rough one, from a coarse k-mesh that avoids the points of high symmetry.", "Where Ag has a partly filled d or f shell, its levels are less sure, since r²SCAN misplaces such a shell."], "caution": "Some of these results are doubtful; see the notes after them.", "structure": {"cell": {"a": 7.031, "c": 4.184}, "sites": [["Ca", "3f", 0.4119, 0, 0], ["Ag", "3g", 0.7482, 0, 0.5], ["P", "1a", 0, 0, 0], ["P", "2d", "1/3", "2/3", 0.5]], "relaxed_in": "r²SCAN", "starting_structure": "a measured one from the Crystallography Open Database"}, "values": {"host_band_gap_eV": 0.15, "stable_charges": [0, -1], "transition_levels": [{"charges": "0/-1", "above_valence_band_eV": 0.02, "below_conduction_band_eV": 0.13, "kind": "shallow acceptor"}], "formation_energy_with_fermi_level_at_valence_band_top_eV": {"0": 0.84, "-1": 0.86}, "formation_energy_with_fermi_level_in_mid_gap_eV": 0.78, "growth_for_these_energies": {"favours_the_defect": "most", "chemical_potentials_from_elements_at_0_K_eV": {"Ag": 0.0, "Ca": -2.33}, "in_equilibrium_with": ["elemental Ag", "solid Ca₅P₈ from the Materials Project"]}, "opposite_growth": {"chemical_potentials_from_elements_at_0_K_eV": {"Ag": 0.0, "Ca": -1.5}, "in_equilibrium_with": ["elemental Ag", "solid Ca₄P₃ (structure by analogy)"], "adds_to_formation_energy_eV": 0.82}}, "ground_state": {"method": "r²SCAN", "program": "our DFT code", "energy_above_hull_meV_per_atom": 0, "magnetic_order": "none"}, "notes_on_the_results": {"notes": ["Aligned by the mean electrostatic potential, HSE06's valence-band top lies 0.21 eV below r²SCAN's, and its conduction-band bottom 0.06 eV below r²SCAN's, whose gap is 0.01 eV with the supercell's settings. Since its bands meet or nearly do, r²SCAN's edges needn't be the same states as HSE06's, so whatever rests on them is rough. Unless it is said below, a deep level stays put while those edges move, so its depth changes by that edge's shift.", "The level (0/−1) is shallow: no deeper state of its hole was found by a search that began in PBEsol, and a hydrogen-like model with a calculated band mass of 0.68 free-electron masses binds it by roughly 0.023 eV.", "At a charge of −1, it has 3 P at 2.72 to 2.79 Å, 6 Ag at 2.96 to 3.33 Å and 1 Ca at 3.17 Å, where Ca had 5 P at 2.90 to 2.98 Å and 6 Ag at 3.16 to 3.28 Å (of which 2 P are now 3.40 Å away), and lies 0.5 Å off the site.", "With so narrow a gap in r²SCAN the bands are far from parabolic, so the band mass is rough, and so is a shallow level's depth. Only the nearest neighbours are listed, so longer bonds may be left out.", "The remaining notes are on the crystal's structure and ground state.", "The ground state's bands, in r²SCAN, touch or overlap only slightly, and that functional can close a real gap."]}, "run_times": {"this_property": ["Our DFT code, r²SCAN single point (9 atoms, 96 k-points): 9 s on 4 vCPUs (AMD EPYC).", "Our DFT code, HSE06 single point with band energies, 3 runs (9 atoms, 112 k-points): from 54 s (bands at 1 k-point) to 71 s (bands at 3 k-points) on 16 vCPUs (AMD EPYC), summing to 3.1 min.", "Our DFT code, r²SCAN single point with band energies (9 atoms, 112 k-points, bands at 4 k-points): 10 s on 4 vCPUs (AMD EPYC).", "Our DFT code, r²SCAN DFPT permittivity and Born charges with their ground state (9 atoms, 54 k-points): 4.7 min on 4 vCPUs (AMD EPYC).", "Our DFT code, r²SCAN DFPT Γ-point phonons with their ground state (9 atoms, 54 k-points): 16 min on 4 vCPUs (AMD EPYC).", "pydefect, finite-size charge corrections, 15 runs: 2 to 3 s each on 4 vCPUs (AMD EPYC), summing to 42 s.", "Its runs, timed or not, include those on the perfect crystal, and any on an element, but not those behind its hull of competing phases."]}}